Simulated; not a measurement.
{"formula": "TiCuAu", "space_group": "I4mm", "property": "relaxed structure and formation energy", "method": {"name": "r²SCAN", "program": "our DFT code", "known_error": "On alloys and other crystals with few anions or none in our tests, it missed measured formation enthalpies by 0.05 eV per atom and volumes by 1.5% on average. Its competing phases and elements may have used any of our builds. Put on one zero, their energies agreed within 0.13 meV per atom in nine of ten, but about one magnetic run in fifty ended in another state."}, "notes": ["A learned potential took the relaxation's first steps, and DFT finished it. No distortion of lower symmetry was looked for, except any that an order of spins or orbitals brings, so the crystal may be unstable against one.", "The values with spin–orbit coupling rest on a further run, with no atom moved and the spins started along c. All the others leave it out. In our tests on six compounds, our DFT code and VASP differed by 0.01 eV per atom on average in the coupling's effect on the formation energy.", "The hull is built from a list of measured and predicted phases of these elements, in the same method. Most of those were relaxed by a learned potential and then loosely by DFT, which in a few left the potential's cell as it was.", "In our tests the cohesive energies of 22 transition metals missed by 0.4 eV per atom on average, and a compound carries its elements' errors in proportion.", "The states at the Fermi level are averaged over about 0.1 eV.", "The formation energy is relative to ω-Ti (lower in r²SCAN than its usual form), fcc Cu and fcc Au.", "Our list of phases has no other structure of this formula, so none was compared.", "r²SCAN can give a metal moments that are too large, or that the real one lacks, and can choose the wrong order."], "values": {"formation_energy_eV_per_atom": -0.323, "energy_above_hull_meV_per_atom": 0, "cohesive_energy_eV_per_atom": 4.32, "band_gap_eV": 0.0, "states_at_fermi_level_per_eV_per_atom": 0.36, "unenhanced_sommerfeld_coefficient_mJ_per_K2_per_mol_of_atoms": 0.85, "density_g_per_cm3": 11.35, "volume_Å3_per_atom": 15.05, "magnetic_order": "antiferromagnetic", "kind_of_order_is_decided_in_this_method": true, "net_moment_μB_per_formula_unit": 0.0, "formation_energy_with_spin_orbit_eV_per_atom": -0.347, "band_gap_with_spin_orbit_eV": 0.0, "states_at_fermi_level_with_spin_orbit_per_eV_per_atom": 0.37, "dimensions_of_bonding": 3, "is_polar": true, "nearest_neighbours_Å": {"Ti–Cu": 2.69, "Cu–Au": 2.7}, "neighbours": {"Ti": "5 Cu (4 at 2.69 and 1 at 2.83 Å), 5 Au (1 at 2.71 and 4 at 2.75 Å) and 4 Ti at 3.29 Å", "Cu": "5 Ti (4 at 2.69 and 1 at 2.83 Å) and 5 Au (4 at 2.70 and 1 at 2.80 Å)", "Au": "5 Cu (4 at 2.70 and 1 at 2.80 Å) and 5 Ti (1 at 2.71 and 4 at 2.75 Å)"}, "shortest_distances_of_other_pairs_Å": {"Cu–Cu": 3.29, "Au–Au": 3.29}, "lowest_mixture_of_other_formulas": [{"formula": "TiCu4", "space_group": "Pnma", "share_of_atoms": 0.417, "formation_energy_eV_per_atom": -0.091, "structure_is_from": "the Materials Project"}, {"formula": "TiAu", "space_group": "Pmma", "share_of_atoms": 0.333, "formation_energy_eV_per_atom": -0.478, "structure_is_from": "the Materials Project"}, {"formula": "TiAu2", "space_group": "Cmcm", "share_of_atoms": 0.25, "formation_energy_eV_per_atom": -0.489, "structure_is_from": "our own calculations"}], "energy_above_that_mixture_meV_per_atom": -4}, "structure": {"cell": {"a": 3.29, "c": 8.341}, "sites": [["Ti", "2a", 0, 0, 0], ["Cu", "2a", 0, 0, 0.3389], ["Au", "2a", 0, 0, 0.6751]], "relaxed_in": "r²SCAN", "before_relaxation": {"source": "a calculated one from the Alexandria database", "space_group": "I4mm", "cell": {"a": 3.326, "c": 8.387}, "sites": [["Ti", "2a", 0, 0, 0], ["Cu", "2a", 0, 0, 0.3394], ["Au", "2a", 0, 0, 0.6744]]}}, "run_times": {"relaxation_and_ground_state": ["The learned potential PET-MAD, first guess at the structure, which DFT may not use (3 atoms): 18 s on 4 vCPUs (AMD EPYC).", "Our DFT code, r²SCAN single point, 5 runs: from 6 s (3 atoms, 972 k-points, light settings) to 10 s (6 atoms, 486 k-points, spin-polarised, light settings) on 4 vCPUs (AMD EPYC), summing to 40 s.", "Our DFT code, r²SCAN single point, 4 runs (spin-polarised): from 13 s (6 atoms, 576 k-points, light settings) to 21 s (12 atoms, 288 k-points, light settings) on 16 vCPUs (AMD EPYC), summing to 70 s.", "Our DFT code, r²SCAN relaxation (3 atoms, 864 k-points, spin-polarised, 5 steps): 12 s on 4 vCPUs (AMD EPYC).", "Our DFT code, r²SCAN relaxation (3 atoms, 4,608 k-points, spin-polarised, 4 steps): 22 s on 16 vCPUs (AMD EPYC).", "Our DFT code, r²SCAN single point (6 atoms, 576 k-points, spin-polarised, light settings): 51 s on 4 vCPUs (AMD EPYC).", "Our DFT code, r²SCAN single point with band energies (6 atoms, 2,304 k-points, bands at 234 k-points, spin-polarised): 20 s on 16 vCPUs (AMD EPYC).", "Our DFT code, r²SCAN single point with density of states (6 atoms, 200 k-points, 1,600-point k-mesh for the density of states, spin-polarised): 20 s on 4 vCPUs (AMD EPYC).", "Our DFT code, r²SCAN+SOC single point with density of states (6 atoms, 200 k-points, 1,600-point k-mesh for the density of states): 54 s on 16 vCPUs (AMD EPYC).", "Together these used 54 vCPU-minutes."]}}